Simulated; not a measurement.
{"formula": "P2NHF4", "space_group": "P2_1/c", "property": "Bader charges", "method": {"name": "r²SCAN+rVV10, with Bader's analysis of the density", "program": "our DFT code", "known_error": "In our tests on over 100 crystals, our DFT code's and VASP's mean charges of an element differed by 0.01 e in the median, and by about 0.3 e at most, in perchlorates, where our DFT code's match a calculation with all the electrons."}, "notes": ["A Bader charge is not an oxidation state: in a salt it's usually smaller, and in an alloy it also counts how the atoms share the space.", "Our own script averages the atoms' charges, and gives any maximum of the density on a bond between two like atoms of a non-metal or metalloid to those atoms.", "The remaining notes are on the crystal's structure and ground state.", "In a crystal of molecules, the gap in r²SCAN+rVV10 was typically 35 to 45% narrower than by G₀W₀ in our tests."], "structure": {"cell": {"a": 8.262, "b": 4.557, "c": 13.632, "beta": 121.12}, "sites": [["P", "4e", 0.1944, 0.0822, 0.3483], ["P", "4e", 0.2117, 0.6643, 0.6572], ["N", "4e", 0.3075, 0.6186, 0.7993], ["H", "4e", 0.4336, 0.7161, 0.8556], ["F", "4e", 0.1821, 0.6479, 0.932], ["F", "4e", 0.2411, 0.4892, 0.1557], ["F", "4e", 0.3701, 0.2559, 0.448], ["F", "4e", 0.3915, 0.5823, 0.6483]], "relaxed_in": "r²SCAN+rVV10", "starting_structure": "a measured one from the Crystallography Open Database"}, "values": {"mean_charges_e": {"P": 2.36, "N": -1.89, "H": 0.48, "F": -0.83}, "mean_basin_volumes_Å3": {"P": 14.6, "N": 15.4, "H": 3.1, "F": 15.5}}, "ground_state": {"method": "r²SCAN+rVV10", "program": "our DFT code", "energy_above_hull_meV_per_atom": 132, "magnetic_order": "none"}, "notes_on_the_results": {"notes": ["The remaining notes are on the crystal's structure and ground state.", "Its volume ends 10% smaller than in the measured structure from which it began. The calculation leaves out thermal and zero-point expansion."]}, "run_times": {"this_property": ["Our DFT code, r²SCAN+rVV10 single point with Bader charges (32 atoms, 96 k-points): 42 s on 16 vCPUs (Intel Xeon)."]}}